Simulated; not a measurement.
{"series": "Pairs of H in oxygen vacancies in amorphous Ga–Zn oxide (Ga:Zn = 1:1)", "what_changes": "the site, named by the metals about the O that was taken out", "about": "These values are gathered from the members' own records, and the series may have further members that aren't given here. A pair of members is compared in the methods that have both. The methods disagree on it if two put it in opposite orders, each by more than any stated margin, and it's otherwise too close to tell if one is within that margin. Signs are counted likewise. A percentage is null where the mean size is within the margin. Agreement between methods doesn't show that they're right.", "quantities": [{"quantity": "the level (+2/0) from the conduction edge, in eV", "methods_and_checks": ["Plane-wave PAW DFT, in periodic amorphous cells of about 72 metal atoms that a learned potential quenched and r²SCAN relaxed. r²SCAN found the structures, and the hybrids are single points there. DD-PBE0 has 1/ε∞ of exact exchange, and HISS is a double range-separated hybrid. \"HSE06, relaxed\" is no single point, but has each structure converged again in HSE06. At each charge DFT relaxed starting structures about the site, and for a full shell that stayed there a learned potential proposed more. The lowest form at the site was taken, which needn't be the lowest in the cell. Where hops were searched, it then settled, step by step, into any lower minimum that it reaches with its electrons kept, either over less than 0.2 eV or, if that minimum is no hop away, by a way no higher than its lowest hop. Values are for the settled form unless they say otherwise. At charge 0 only forms with both H on metals were searched, and others may lie lower. At +2, which was searched less widely, the pair is H₂, or one H on metal with a hydroxyl near it. A formation energy has the Fermi level at the conduction edge, counts O from ½O₂ and H from ½H₂ at rest, and has Kumagai and Oba's correction for a charge's images. A level (q/q′) is the Fermi level at which those charges tie. Levels are counted from the same method's conduction edge in the perfect cell, with its atoms at rest, so a negative one is in the gap and a positive one in the band. A site that has no such form, as one that traps nothing, has no value. From each method's conduction edge, 29 levels lay on average 0.57 eV higher in r²SCAN than in the RPA with G₀W₀'s edge, and 0.40 higher in HSE06 (19 and 14% of G₀W₀'s gap). DD-PBE0's and HISS's differed from the RPA's by 2 and 5% of it (root mean squares), though their gaps are 17% wider. In a larger sample r²SCAN's offset from the RPA was about 60% greater in Ga₂O₃ than in In-rich films, and HSE06's 35% (from seven and eight levels), so both probably understate a fall in levels with Ga. Shallow forms may ionise in a larger cell, and are commonest in films with little Ga. We found no measured thermodynamic level or formation energy of this defect in an amorphous film, so those and their trends with composition are unchecked. HSE06's gap of amorphous InGaZnO₄ is 21% under measured ones, and DD-PBE0's and HISS's are 8 to 9% over."], "members": [{"member": "cell 1, site 138 (Ga2Zn2)", "r²SCAN": 0.25, "HSE06": 0.0, "DD-PBE0": -0.54, "HISS": -0.43, "HSE06, relaxed": -0.02}, {"member": "cell 2, site 115 (Ga2Zn)", "r²SCAN": 0.36, "HSE06": 0.15, "DD-PBE0": -0.35, "HISS": -0.18, "HSE06, relaxed": 0.14}, {"member": "cell 3, site 78 (GaZn2)", "r²SCAN": 0.62, "HSE06": 0.43, "DD-PBE0": -0.08, "HISS": 0.12, "HSE06, relaxed": 0.4}, {"member": "cell 4, site 72 (Ga2Zn)", "r²SCAN": 0.09, "HSE06": -0.13, "DD-PBE0": -0.62, "HISS": -0.39, "HSE06, relaxed": -0.15}, {"member": "cell 5, site 101 (Ga2Zn)", "r²SCAN": -0.1, "HSE06": -0.35, "DD-PBE0": -0.91, "HISS": -0.83, "HSE06, relaxed": -0.34}, {"member": "cell 6, site 89 (Ga2Zn)", "r²SCAN": -0.04, "HSE06": -0.27, "DD-PBE0": -0.78, "HISS": -0.55, "HSE06, relaxed": -0.29}, {"member": "cell 7, site 116 (Ga2Zn)", "r²SCAN": -0.04, "HSE06": -0.33, "DD-PBE0": -0.86, "HISS": -0.74, "HSE06, relaxed": -0.35}, {"member": "cell 8, site 152 (Ga2Zn)", "r²SCAN": 0.49, "HSE06": 0.23, "DD-PBE0": -0.3, "HISS": -0.21, "HSE06, relaxed": 0.22}], "agreement": {"margin": 0.05, "all methods": {"on_each_member's_sign": {"agree": 1, "disagree": 5, "too_close_to_tell": 2}, "on_each_pair's_order": {"agree": 23, "disagree": 0, "too_close_to_tell": 5}}, "HSE06 against r²SCAN": {"on_each_member's_sign": {"agree": 4, "disagree": 1, "too_close_to_tell": 3}, "on_each_pair's_order": {"agree": 26, "disagree": 0, "too_close_to_tell": 2}, "mean_difference": -0.237, "mean_absolute_difference_as_percent_of_the_mean_size": 95.5, "mean_absolute_difference_in_changes_between_members_as_percent_of_their_mean_size": 11.7}, "DD-PBE0 against r²SCAN": {"on_each_member's_sign": {"agree": 1, "disagree": 5, "too_close_to_tell": 2}, "on_each_pair's_order": {"agree": 25, "disagree": 0, "too_close_to_tell": 3}, "mean_difference": -0.759, "mean_absolute_difference_as_percent_of_the_mean_size": 305.0, "mean_absolute_difference_in_changes_between_members_as_percent_of_their_mean_size": 18.0}, "HISS against r²SCAN": {"on_each_member's_sign": {"agree": 2, "disagree": 4, "too_close_to_tell": 2}, "on_each_pair's_order": {"agree": 25, "disagree": 0, "too_close_to_tell": 3}, "mean_difference": -0.605, "mean_absolute_difference_as_percent_of_the_mean_size": 243.2, "mean_absolute_difference_in_changes_between_members_as_percent_of_their_mean_size": 38.2}, "HSE06, relaxed against r²SCAN": {"on_each_member's_sign": {"agree": 4, "disagree": 1, "too_close_to_tell": 3}, "on_each_pair's_order": {"agree": 25, "disagree": 0, "too_close_to_tell": 3}, "mean_difference": -0.253, "mean_absolute_difference_as_percent_of_the_mean_size": 101.5, "mean_absolute_difference_in_changes_between_members_as_percent_of_their_mean_size": 10.8}}}, {"quantity": "the level (+2/0) from the conduction edge once each charge has made the most downhill of its lowest few hops, if any, in eV", "methods_and_checks": ["Plane-wave PAW DFT, in periodic amorphous cells of about 72 metal atoms that a learned potential quenched and r²SCAN relaxed. r²SCAN found the structures, and the hybrids are single points there. DD-PBE0 has 1/ε∞ of exact exchange, and HISS is a double range-separated hybrid. \"HSE06, relaxed\" is no single point, but has each structure converged again in HSE06. At each charge DFT relaxed starting structures about the site, and for a full shell that stayed there a learned potential proposed more. The lowest form at the site was taken, which needn't be the lowest in the cell. Where hops were searched, it then settled, step by step, into any lower minimum that it reaches with its electrons kept, either over less than 0.2 eV or, if that minimum is no hop away, by a way no higher than its lowest hop. Values are for the settled form unless they say otherwise. At charge 0 only forms with both H on metals were searched, and others may lie lower. At +2, which was searched less widely, the pair is H₂, or one H on metal with a hydroxyl near it. A formation energy has the Fermi level at the conduction edge, counts O from ½O₂ and H from ½H₂ at rest, and has Kumagai and Oba's correction for a charge's images. A level (q/q′) is the Fermi level at which those charges tie. Levels are counted from the same method's conduction edge in the perfect cell, with its atoms at rest, so a negative one is in the gap and a positive one in the band. A site that has no such form, as one that traps nothing, has no value. From each method's conduction edge, 29 levels lay on average 0.57 eV higher in r²SCAN than in the RPA with G₀W₀'s edge, and 0.40 higher in HSE06 (19 and 14% of G₀W₀'s gap). DD-PBE0's and HISS's differed from the RPA's by 2 and 5% of it (root mean squares), though their gaps are 17% wider. In a larger sample r²SCAN's offset from the RPA was about 60% greater in Ga₂O₃ than in In-rich films, and HSE06's 35% (from seven and eight levels), so both probably understate a fall in levels with Ga. Shallow forms may ionise in a larger cell, and are commonest in films with little Ga. We found no measured thermodynamic level or formation energy of this defect in an amorphous film, so those and their trends with composition are unchecked. HSE06's gap of amorphous InGaZnO₄ is 21% under measured ones, and DD-PBE0's and HISS's are 8 to 9% over."], "members": [{"member": "cell 1, site 138 (Ga2Zn2)", "r²SCAN": 0.25, "HSE06": 0.0, "DD-PBE0": -0.54, "HISS": -0.43, "HSE06, relaxed": -0.02}, {"member": "cell 2, site 115 (Ga2Zn)", "r²SCAN": 0.21, "HSE06": 0.0, "DD-PBE0": -0.49, "HISS": -0.29, "HSE06, relaxed": -0.02}, {"member": "cell 3, site 78 (GaZn2)", "r²SCAN": 0.24, "HSE06": 0.02, "DD-PBE0": -0.46, "HISS": -0.25, "HSE06, relaxed": 0.0}, {"member": "cell 4, site 72 (Ga2Zn)", "r²SCAN": 0.09, "HSE06": -0.13, "DD-PBE0": -0.62, "HISS": -0.39, "HSE06, relaxed": -0.15}, {"member": "cell 5, site 101 (Ga2Zn)", "r²SCAN": -0.1, "HSE06": -0.35, "DD-PBE0": -0.91, "HISS": -0.83, "HSE06, relaxed": -0.34}, {"member": "cell 6, site 89 (Ga2Zn)", "r²SCAN": -0.09, "HSE06": -0.36, "DD-PBE0": -0.85, "HISS": -0.6, "HSE06, relaxed": -0.38}, {"member": "cell 7, site 116 (Ga2Zn)", "r²SCAN": -0.1, "HSE06": -0.39, "DD-PBE0": -0.92, "HISS": -0.79, "HSE06, relaxed": -0.41}, {"member": "cell 8, site 152 (Ga2Zn)", "r²SCAN": 0.31, "HSE06": 0.04, "DD-PBE0": -0.48, "HISS": -0.34, "HSE06, relaxed": 0.02}], "agreement": {"margin": 0.05, "all methods": {"on_each_member's_sign": {"agree": 3, "disagree": 5}, "on_each_pair's_order": {"agree": 17, "disagree": 1, "too_close_to_tell": 10}}, "HSE06 against r²SCAN": {"on_each_member's_sign": {"agree": 3, "disagree": 1, "too_close_to_tell": 4}, "on_each_pair's_order": {"agree": 19, "disagree": 0, "too_close_to_tell": 9}, "mean_difference": -0.247, "mean_absolute_difference_as_percent_of_the_mean_size": 142.4, "mean_absolute_difference_in_changes_between_members_as_percent_of_their_mean_size": 16.8}, "DD-PBE0 against r²SCAN": {"on_each_member's_sign": {"agree": 3, "disagree": 5}, "on_each_pair's_order": {"agree": 20, "disagree": 0, "too_close_to_tell": 8}, "mean_difference": -0.76, "mean_absolute_difference_as_percent_of_the_mean_size": 437.4, "mean_absolute_difference_in_changes_between_members_as_percent_of_their_mean_size": 29.0}, "HISS against r²SCAN": {"on_each_member's_sign": {"agree": 3, "disagree": 5}, "on_each_pair's_order": {"agree": 18, "disagree": 1, "too_close_to_tell": 9}, "mean_difference": -0.591, "mean_absolute_difference_as_percent_of_the_mean_size": 340.3, "mean_absolute_difference_in_changes_between_members_as_percent_of_their_mean_size": 59.9}, "HSE06, relaxed against r²SCAN": {"on_each_member's_sign": {"agree": 3, "disagree": 1, "too_close_to_tell": 4}, "on_each_pair's_order": {"agree": 19, "disagree": 0, "too_close_to_tell": 9}, "mean_difference": -0.264, "mean_absolute_difference_as_percent_of_the_mean_size": 151.8, "mean_absolute_difference_in_changes_between_members_as_percent_of_their_mean_size": 17.3}}}, {"quantity": "the formation energy at charge +2, in eV", "methods_and_checks": ["Plane-wave PAW DFT, in periodic amorphous cells of about 72 metal atoms that a learned potential quenched and r²SCAN relaxed. r²SCAN found the structures, and the hybrids are single points there. DD-PBE0 has 1/ε∞ of exact exchange, and HISS is a double range-separated hybrid. \"HSE06, relaxed\" is no single point, but has each structure converged again in HSE06. At each charge DFT relaxed starting structures about the site, and for a full shell that stayed there a learned potential proposed more. The lowest form at the site was taken, which needn't be the lowest in the cell. Where hops were searched, it then settled, step by step, into any lower minimum that it reaches with its electrons kept, either over less than 0.2 eV or, if that minimum is no hop away, by a way no higher than its lowest hop. Values are for the settled form unless they say otherwise. At charge 0 only forms with both H on metals were searched, and others may lie lower. At +2, which was searched less widely, the pair is H₂, or one H on metal with a hydroxyl near it. A formation energy has the Fermi level at the conduction edge, counts O from ½O₂ and H from ½H₂ at rest, and has Kumagai and Oba's correction for a charge's images. A level (q/q′) is the Fermi level at which those charges tie. Levels are counted from the same method's conduction edge in the perfect cell, with its atoms at rest, so a negative one is in the gap and a positive one in the band. A site that has no such form, as one that traps nothing, has no value. From each method's conduction edge, 29 levels lay on average 0.57 eV higher in r²SCAN than in the RPA with G₀W₀'s edge, and 0.40 higher in HSE06 (19 and 14% of G₀W₀'s gap). DD-PBE0's and HISS's differed from the RPA's by 2 and 5% of it (root mean squares), though their gaps are 17% wider. In a larger sample r²SCAN's offset from the RPA was about 60% greater in Ga₂O₃ than in In-rich films, and HSE06's 35% (from seven and eight levels), so both probably understate a fall in levels with Ga. Shallow forms may ionise in a larger cell, and are commonest in films with little Ga. We found no measured thermodynamic level or formation energy of this defect in an amorphous film, so those and their trends with composition are unchecked. HSE06's gap of amorphous InGaZnO₄ is 21% under measured ones, and DD-PBE0's and HISS's are 8 to 9% over."], "members": [{"member": "cell 1, site 138 (Ga2Zn2)", "r²SCAN": 3.49, "HSE06": 3.93, "DD-PBE0": 5.05, "HISS": 5.06, "HSE06, relaxed": 3.96}, {"member": "cell 2, site 115 (Ga2Zn)", "r²SCAN": 3.23, "HSE06": 3.55, "DD-PBE0": 4.57, "HISS": 4.42, "HSE06, relaxed": 3.57}, {"member": "cell 3, site 78 (GaZn2)", "r²SCAN": 3.21, "HSE06": 3.62, "DD-PBE0": 4.71, "HISS": 4.59, "HSE06, relaxed": 3.65}, {"member": "cell 4, site 72 (Ga2Zn)", "r²SCAN": 3.93, "HSE06": 4.34, "DD-PBE0": 5.4, "HISS": 5.19, "HSE06, relaxed": 4.38}, {"member": "cell 5, site 101 (Ga2Zn)", "r²SCAN": 3.54, "HSE06": 3.99, "DD-PBE0": 5.09, "HISS": 5.03, "HSE06, relaxed": 3.98}, {"member": "cell 6, site 89 (Ga2Zn)", "r²SCAN": 4.01, "HSE06": 4.47, "DD-PBE0": 5.54, "HISS": 5.34, "HSE06, relaxed": 4.49}, {"member": "cell 7, site 116 (Ga2Zn)", "r²SCAN": 4.59, "HSE06": 5.15, "DD-PBE0": 6.29, "HISS": 6.27, "HSE06, relaxed": 5.18}, {"member": "cell 8, site 152 (Ga2Zn)", "r²SCAN": 3.13, "HSE06": 3.6, "DD-PBE0": 4.71, "HISS": 4.67, "HSE06, relaxed": 3.63}], "agreement": {"margin": 0.05, "all methods": {"on_each_member's_sign": {"agree": 8, "disagree": 0}, "on_each_pair's_order": {"agree": 24, "disagree": 2, "too_close_to_tell": 2}}, "HSE06 against r²SCAN": {"on_each_member's_sign": {"agree": 8, "disagree": 0}, "on_each_pair's_order": {"agree": 24, "disagree": 0, "too_close_to_tell": 4}, "mean_difference": 0.44, "mean_absolute_difference_as_percent_of_the_mean_size": 12.1, "mean_absolute_difference_in_changes_between_members_as_percent_of_their_mean_size": 13.1}, "DD-PBE0 against r²SCAN": {"on_each_member's_sign": {"agree": 8, "disagree": 0}, "on_each_pair's_order": {"agree": 24, "disagree": 1, "too_close_to_tell": 3}, "mean_difference": 1.53, "mean_absolute_difference_as_percent_of_the_mean_size": 42.0, "mean_absolute_difference_in_changes_between_members_as_percent_of_their_mean_size": 20.0}, "HISS against r²SCAN": {"on_each_member's_sign": {"agree": 8, "disagree": 0}, "on_each_pair's_order": {"agree": 24, "disagree": 2, "too_close_to_tell": 2}, "mean_difference": 1.43, "mean_absolute_difference_as_percent_of_the_mean_size": 39.3, "mean_absolute_difference_in_changes_between_members_as_percent_of_their_mean_size": 34.9}, "HSE06, relaxed against r²SCAN": {"on_each_member's_sign": {"agree": 8, "disagree": 0}, "on_each_pair's_order": {"agree": 24, "disagree": 1, "too_close_to_tell": 3}, "mean_difference": 0.464, "mean_absolute_difference_as_percent_of_the_mean_size": 12.7, "mean_absolute_difference_in_changes_between_members_as_percent_of_their_mean_size": 13.4}}}, {"quantity": "the formation energy at charge 0, in eV", "methods_and_checks": ["Plane-wave PAW DFT, in periodic amorphous cells of about 72 metal atoms that a learned potential quenched and r²SCAN relaxed. r²SCAN found the structures, and the hybrids are single points there. DD-PBE0 has 1/ε∞ of exact exchange, and HISS is a double range-separated hybrid. \"HSE06, relaxed\" is no single point, but has each structure converged again in HSE06. At each charge DFT relaxed starting structures about the site, and for a full shell that stayed there a learned potential proposed more. The lowest form at the site was taken, which needn't be the lowest in the cell. Where hops were searched, it then settled, step by step, into any lower minimum that it reaches with its electrons kept, either over less than 0.2 eV or, if that minimum is no hop away, by a way no higher than its lowest hop. Values are for the settled form unless they say otherwise. At charge 0 only forms with both H on metals were searched, and others may lie lower. At +2, which was searched less widely, the pair is H₂, or one H on metal with a hydroxyl near it. A formation energy has the Fermi level at the conduction edge, counts O from ½O₂ and H from ½H₂ at rest, and has Kumagai and Oba's correction for a charge's images. A level (q/q′) is the Fermi level at which those charges tie. Levels are counted from the same method's conduction edge in the perfect cell, with its atoms at rest, so a negative one is in the gap and a positive one in the band. A site that has no such form, as one that traps nothing, has no value. From each method's conduction edge, 29 levels lay on average 0.57 eV higher in r²SCAN than in the RPA with G₀W₀'s edge, and 0.40 higher in HSE06 (19 and 14% of G₀W₀'s gap). DD-PBE0's and HISS's differed from the RPA's by 2 and 5% of it (root mean squares), though their gaps are 17% wider. In a larger sample r²SCAN's offset from the RPA was about 60% greater in Ga₂O₃ than in In-rich films, and HSE06's 35% (from seven and eight levels), so both probably understate a fall in levels with Ga. Shallow forms may ionise in a larger cell, and are commonest in films with little Ga. We found no measured thermodynamic level or formation energy of this defect in an amorphous film, so those and their trends with composition are unchecked. HSE06's gap of amorphous InGaZnO₄ is 21% under measured ones, and DD-PBE0's and HISS's are 8 to 9% over."], "members": [{"member": "cell 1, site 138 (Ga2Zn2)", "r²SCAN": 3.98, "HSE06": 3.93, "DD-PBE0": 3.97, "HISS": 4.2, "HSE06, relaxed": 3.92}, {"member": "cell 2, site 115 (Ga2Zn)", "r²SCAN": 3.95, "HSE06": 3.85, "DD-PBE0": 3.87, "HISS": 4.06, "HSE06, relaxed": 3.85}, {"member": "cell 3, site 78 (GaZn2)", "r²SCAN": 4.46, "HSE06": 4.47, "DD-PBE0": 4.55, "HISS": 4.82, "HSE06, relaxed": 4.46}, {"member": "cell 4, site 72 (Ga2Zn)", "r²SCAN": 4.12, "HSE06": 4.09, "DD-PBE0": 4.17, "HISS": 4.41, "HSE06, relaxed": 4.08}, {"member": "cell 5, site 101 (Ga2Zn)", "r²SCAN": 3.33, "HSE06": 3.29, "DD-PBE0": 3.27, "HISS": 3.37, "HSE06, relaxed": 3.29}, {"member": "cell 6, site 89 (Ga2Zn)", "r²SCAN": 3.94, "HSE06": 3.93, "DD-PBE0": 3.99, "HISS": 4.23, "HSE06, relaxed": 3.92}, {"member": "cell 7, site 116 (Ga2Zn)", "r²SCAN": 4.51, "HSE06": 4.5, "DD-PBE0": 4.56, "HISS": 4.79, "HSE06, relaxed": 4.49}, {"member": "cell 8, site 152 (Ga2Zn)", "r²SCAN": 4.11, "HSE06": 4.07, "DD-PBE0": 4.1, "HISS": 4.25, "HSE06, relaxed": 4.07}], "agreement": {"margin": 0.05, "all methods": {"on_each_member's_sign": {"agree": 8, "disagree": 0}, "on_each_pair's_order": {"agree": 21, "disagree": 0, "too_close_to_tell": 7}}, "HSE06 against r²SCAN": {"on_each_member's_sign": {"agree": 8, "disagree": 0}, "on_each_pair's_order": {"agree": 23, "disagree": 0, "too_close_to_tell": 5}, "mean_difference": -0.0338, "mean_absolute_difference_as_percent_of_the_mean_size": 0.9, "mean_absolute_difference_in_changes_between_members_as_percent_of_their_mean_size": 9.3}, "DD-PBE0 against r²SCAN": {"on_each_member's_sign": {"agree": 8, "disagree": 0}, "on_each_pair's_order": {"agree": 23, "disagree": 0, "too_close_to_tell": 5}, "mean_difference": 0.01, "mean_absolute_difference_as_percent_of_the_mean_size": 1.2, "mean_absolute_difference_in_changes_between_members_as_percent_of_their_mean_size": 17.2}, "HISS against r²SCAN": {"on_each_member's_sign": {"agree": 8, "disagree": 0}, "on_each_pair's_order": {"agree": 21, "disagree": 0, "too_close_to_tell": 7}, "mean_difference": 0.216, "mean_absolute_difference_as_percent_of_the_mean_size": 5.3, "mean_absolute_difference_in_changes_between_members_as_percent_of_their_mean_size": 31.7}, "HSE06, relaxed against r²SCAN": {"on_each_member's_sign": {"agree": 8, "disagree": 0}, "on_each_pair's_order": {"agree": 23, "disagree": 0, "too_close_to_tell": 5}, "mean_difference": -0.04, "mean_absolute_difference_as_percent_of_the_mean_size": 1.0, "mean_absolute_difference_in_changes_between_members_as_percent_of_their_mean_size": 8.3}}}, {"quantity": "the energy of filling the same site's vacancy from H₂, from charge 0 to 0, for each H and with electrons at the conduction edge, in eV", "methods_and_checks": ["Plane-wave PAW DFT, in periodic amorphous cells of about 72 metal atoms that a learned potential quenched and r²SCAN relaxed. r²SCAN found the structures, and the hybrids are single points there. DD-PBE0 has 1/ε∞ of exact exchange, and HISS is a double range-separated hybrid. \"HSE06, relaxed\" is no single point, but has each structure converged again in HSE06. At each charge DFT relaxed starting structures about the site, and for a full shell that stayed there a learned potential proposed more. The lowest form at the site was taken, which needn't be the lowest in the cell. Where hops were searched, it then settled, step by step, into any lower minimum that it reaches with its electrons kept, either over less than 0.2 eV or, if that minimum is no hop away, by a way no higher than its lowest hop. Values are for the settled form unless they say otherwise. At charge 0 only forms with both H on metals were searched, and others may lie lower. At +2, which was searched less widely, the pair is H₂, or one H on metal with a hydroxyl near it. A formation energy has the Fermi level at the conduction edge, counts O from ½O₂ and H from ½H₂ at rest, and has Kumagai and Oba's correction for a charge's images. A level (q/q′) is the Fermi level at which those charges tie. Levels are counted from the same method's conduction edge in the perfect cell, with its atoms at rest, so a negative one is in the gap and a positive one in the band. A site that has no such form, as one that traps nothing, has no value. From each method's conduction edge, 29 levels lay on average 0.57 eV higher in r²SCAN than in the RPA with G₀W₀'s edge, and 0.40 higher in HSE06 (19 and 14% of G₀W₀'s gap). DD-PBE0's and HISS's differed from the RPA's by 2 and 5% of it (root mean squares), though their gaps are 17% wider. In a larger sample r²SCAN's offset from the RPA was about 60% greater in Ga₂O₃ than in In-rich films, and HSE06's 35% (from seven and eight levels), so both probably understate a fall in levels with Ga. Shallow forms may ionise in a larger cell, and are commonest in films with little Ga. We found no measured thermodynamic level or formation energy of this defect in an amorphous film, so those and their trends with composition are unchecked. HSE06's gap of amorphous InGaZnO₄ is 21% under measured ones, and DD-PBE0's and HISS's are 8 to 9% over."], "members": [{"member": "cell 1, site 138 (Ga2Zn2)", "r²SCAN": -0.25, "HSE06": -0.21, "DD-PBE0": -0.25, "HISS": -0.31, "HSE06, relaxed": -0.21}, {"member": "cell 2, site 115 (Ga2Zn)", "r²SCAN": 0.28, "HSE06": 0.34, "DD-PBE0": 0.31, "HISS": 0.27, "HSE06, relaxed": 0.34}, {"member": "cell 3, site 78 (GaZn2)", "r²SCAN": 0.41, "HSE06": 0.49, "DD-PBE0": 0.45, "HISS": 0.43, "HSE06, relaxed": 0.48}, {"member": "cell 4, site 72 (Ga2Zn)", "r²SCAN": 0.0, "HSE06": 0.06, "DD-PBE0": 0.05, "HISS": 0.02, "HSE06, relaxed": 0.06}, {"member": "cell 5, site 101 (Ga2Zn)", "r²SCAN": -0.24, "HSE06": -0.21, "DD-PBE0": -0.27, "HISS": -0.38, "HSE06, relaxed": -0.2}, {"member": "cell 6, site 89 (Ga2Zn)", "r²SCAN": -0.2, "HSE06": -0.15, "DD-PBE0": -0.17, "HISS": -0.21, "HSE06, relaxed": -0.15}, {"member": "cell 7, site 116 (Ga2Zn)", "r²SCAN": 0.1, "HSE06": 0.15, "DD-PBE0": 0.13, "HISS": 0.11, "HSE06, relaxed": 0.15}, {"member": "cell 8, site 152 (Ga2Zn)", "r²SCAN": 0.28, "HSE06": 0.32, "DD-PBE0": 0.28, "HISS": 0.2, "HSE06, relaxed": 0.32}], "agreement": {"margin": 0.05, "all methods": {"on_each_member's_sign": {"agree": 7, "disagree": 0, "too_close_to_tell": 1}, "on_each_pair's_order": {"agree": 24, "disagree": 0, "too_close_to_tell": 4}}, "HSE06 against r²SCAN": {"on_each_member's_sign": {"agree": 7, "disagree": 0, "too_close_to_tell": 1}, "on_each_pair's_order": {"agree": 24, "disagree": 0, "too_close_to_tell": 4}, "mean_difference": 0.0513, "mean_absolute_difference_as_percent_of_the_mean_size": 23.3, "mean_absolute_difference_in_changes_between_members_as_percent_of_their_mean_size": 5.8}, "DD-PBE0 against r²SCAN": {"on_each_member's_sign": {"agree": 7, "disagree": 0, "too_close_to_tell": 1}, "on_each_pair's_order": {"agree": 24, "disagree": 0, "too_close_to_tell": 4}, "mean_difference": 0.0187, "mean_absolute_difference_as_percent_of_the_mean_size": 11.9, "mean_absolute_difference_in_changes_between_members_as_percent_of_their_mean_size": 9.7}, "HISS against r²SCAN": {"on_each_member's_sign": {"agree": 7, "disagree": 0, "too_close_to_tell": 1}, "on_each_pair's_order": {"agree": 24, "disagree": 0, "too_close_to_tell": 4}, "mean_difference": -0.0312, "mean_absolute_difference_as_percent_of_the_mean_size": 19.9, "mean_absolute_difference_in_changes_between_members_as_percent_of_their_mean_size": 20.9}, "HSE06, relaxed against r²SCAN": {"on_each_member's_sign": {"agree": 7, "disagree": 0, "too_close_to_tell": 1}, "on_each_pair's_order": {"agree": 24, "disagree": 0, "too_close_to_tell": 4}, "mean_difference": 0.0512, "mean_absolute_difference_as_percent_of_the_mean_size": 23.3, "mean_absolute_difference_in_changes_between_members_as_percent_of_their_mean_size": 4.2}}}, {"quantity": "the energy of filling the same site's vacancy from H₂, from charge +2 to 0, for each H and with electrons at the conduction edge, in eV", "methods_and_checks": ["Plane-wave PAW DFT, in periodic amorphous cells of about 72 metal atoms that a learned potential quenched and r²SCAN relaxed. r²SCAN found the structures, and the hybrids are single points there. DD-PBE0 has 1/ε∞ of exact exchange, and HISS is a double range-separated hybrid. \"HSE06, relaxed\" is no single point, but has each structure converged again in HSE06. At each charge DFT relaxed starting structures about the site, and for a full shell that stayed there a learned potential proposed more. The lowest form at the site was taken, which needn't be the lowest in the cell. Where hops were searched, it then settled, step by step, into any lower minimum that it reaches with its electrons kept, either over less than 0.2 eV or, if that minimum is no hop away, by a way no higher than its lowest hop. Values are for the settled form unless they say otherwise. At charge 0 only forms with both H on metals were searched, and others may lie lower. At +2, which was searched less widely, the pair is H₂, or one H on metal with a hydroxyl near it. A formation energy has the Fermi level at the conduction edge, counts O from ½O₂ and H from ½H₂ at rest, and has Kumagai and Oba's correction for a charge's images. A level (q/q′) is the Fermi level at which those charges tie. Levels are counted from the same method's conduction edge in the perfect cell, with its atoms at rest, so a negative one is in the gap and a positive one in the band. A site that has no such form, as one that traps nothing, has no value. From each method's conduction edge, 29 levels lay on average 0.57 eV higher in r²SCAN than in the RPA with G₀W₀'s edge, and 0.40 higher in HSE06 (19 and 14% of G₀W₀'s gap). DD-PBE0's and HISS's differed from the RPA's by 2 and 5% of it (root mean squares), though their gaps are 17% wider. In a larger sample r²SCAN's offset from the RPA was about 60% greater in Ga₂O₃ than in In-rich films, and HSE06's 35% (from seven and eight levels), so both probably understate a fall in levels with Ga. Shallow forms may ionise in a larger cell, and are commonest in films with little Ga. We found no measured thermodynamic level or formation energy of this defect in an amorphous film, so those and their trends with composition are unchecked. HSE06's gap of amorphous InGaZnO₄ is 21% under measured ones, and DD-PBE0's and HISS's are 8 to 9% over."], "members": [{"member": "cell 1, site 138 (Ga2Zn2)", "r²SCAN": -0.41, "HSE06": -0.64, "DD-PBE0": -1.19, "HISS": -1.08, "HSE06, relaxed": -0.66}, {"member": "cell 2, site 115 (Ga2Zn)", "r²SCAN": -0.11, "HSE06": -0.31, "DD-PBE0": -0.84, "HISS": -0.68, "HSE06, relaxed": -0.32}, {"member": "cell 3, site 78 (GaZn2)", "r²SCAN": -0.2, "HSE06": -0.42, "DD-PBE0": -0.97, "HISS": -0.81, "HSE06, relaxed": -0.44}, {"member": "cell 4, site 72 (Ga2Zn)", "r²SCAN": 0.06, "HSE06": -0.14, "DD-PBE0": -0.62, "HISS": -0.37, "HSE06, relaxed": -0.16}, {"member": "cell 5, site 101 (Ga2Zn)", "r²SCAN": -0.67, "HSE06": -0.93, "DD-PBE0": -1.49, "HISS": -1.42, "HSE06, relaxed": -0.94}, {"member": "cell 6, site 89 (Ga2Zn)", "r²SCAN": -0.62, "HSE06": -0.85, "DD-PBE0": -1.37, "HISS": -1.18, "HSE06, relaxed": -0.86}, {"member": "cell 7, site 116 (Ga2Zn)", "r²SCAN": -0.58, "HSE06": -0.84, "DD-PBE0": -1.38, "HISS": -1.28, "HSE06, relaxed": -0.85}, {"member": "cell 8, site 152 (Ga2Zn)", "r²SCAN": -0.05, "HSE06": -0.26, "DD-PBE0": -0.8, "HISS": -0.69, "HSE06, relaxed": -0.27}], "agreement": {"margin": 0.05, "all methods": {"on_each_member's_sign": {"agree": 6, "disagree": 1, "too_close_to_tell": 1}, "on_each_pair's_order": {"agree": 25, "disagree": 0, "too_close_to_tell": 3}}, "HSE06 against r²SCAN": {"on_each_member's_sign": {"agree": 6, "disagree": 1, "too_close_to_tell": 1}, "on_each_pair's_order": {"agree": 25, "disagree": 0, "too_close_to_tell": 3}, "mean_difference": -0.226, "mean_absolute_difference_as_percent_of_the_mean_size": 67.0, "mean_absolute_difference_in_changes_between_members_as_percent_of_their_mean_size": 8.2}, "DD-PBE0 against r²SCAN": {"on_each_member's_sign": {"agree": 6, "disagree": 1, "too_close_to_tell": 1}, "on_each_pair's_order": {"agree": 25, "disagree": 0, "too_close_to_tell": 3}, "mean_difference": -0.76, "mean_absolute_difference_as_percent_of_the_mean_size": 225.2, "mean_absolute_difference_in_changes_between_members_as_percent_of_their_mean_size": 15.0}, "HISS against r²SCAN": {"on_each_member's_sign": {"agree": 6, "disagree": 1, "too_close_to_tell": 1}, "on_each_pair's_order": {"agree": 25, "disagree": 0, "too_close_to_tell": 3}, "mean_difference": -0.616, "mean_absolute_difference_as_percent_of_the_mean_size": 182.6, "mean_absolute_difference_in_changes_between_members_as_percent_of_their_mean_size": 34.1}, "HSE06, relaxed against r²SCAN": {"on_each_member's_sign": {"agree": 6, "disagree": 1, "too_close_to_tell": 1}, "on_each_pair's_order": {"agree": 25, "disagree": 0, "too_close_to_tell": 3}, "mean_difference": -0.24, "mean_absolute_difference_as_percent_of_the_mean_size": 71.1, "mean_absolute_difference_in_changes_between_members_as_percent_of_their_mean_size": 7.9}}}, {"quantity": "the barrier of the lowest hop found at charge 0 (H moves among the metals), in eV", "methods_and_checks": ["Plane-wave PAW DFT, in periodic amorphous cells of about 72 metal atoms that a learned potential quenched and r²SCAN relaxed. r²SCAN found the structures, and the hybrids are single points there. DD-PBE0 has 1/ε∞ of exact exchange, and HISS is a double range-separated hybrid. \"HSE06, relaxed\" is no single point, but has each structure converged again in HSE06. At each charge DFT relaxed starting structures about the site, and for a full shell that stayed there a learned potential proposed more. The lowest form at the site was taken, which needn't be the lowest in the cell. Where hops were searched, it then settled, step by step, into any lower minimum that it reaches with its electrons kept, either over less than 0.2 eV or, if that minimum is no hop away, by a way no higher than its lowest hop. Values are for the settled form unless they say otherwise. At charge 0 only forms with both H on metals were searched, and others may lie lower. At +2, which was searched less widely, the pair is H₂, or one H on metal with a hydroxyl near it. A hop moves an O or H by over 1.5 Å to another site, or changes what an H is bonded to. It keeps any trapped electrons at every minimum and saddle on its way, and in r²SCAN has a barrier back of at least 0.15 eV. Its barrier is r²SCAN's highest saddle over the start, with no zero-point energy or correction for images. Where it has several, those within 0.1 eV of that one were tested too, and some lower ones, as where its prefactor is large. Its rate adds the waiting time over any of them that lengthens the wait by a quarter or more in some method. An untested one may still be the slowest. A rate is along that one way, and counts no time in any minimum but the start. A hop's end may fall further. A single hop may be undone, so these aren't the activation energies of diffusion. A hop is a site's lowest of its sort in r²SCAN, even where the defect would sooner ionise. A site has no value where none of that sort was converged, and may have none where its search suggests a lower one, so those that have one needn't be typical. Nor has it one in a method in which the hop is shallow, with a filled level at its start or a counted saddle over the conduction edge or within 0.3 eV of it. Against the RPA at the same structures, 36 barriers of defects with H were on average 12% lower in r²SCAN, and 7 to 8% in HSE06 and DD-PBE0, while HISS's scattered by 12%. For 24 of bare vacancies, the root mean square difference was 5% in HSE06 and DD-PBE0, 10% in r²SCAN and 14% in HISS. Converged again in cells eight times as large, in r²SCAN at the lower cutoff, 61 barriers moved by 0.10 eV (root mean square; 12% of their mean), and most where the defect rearranges the film widely. Nine more had saddles whose filled level lay over r²SCAN's conduction edge or within 0.3 eV of it, and at least four of those ionised. Even with their electrons kept at the defect, the nine fell by 25% on average (17% in HSE06 at those structures), and two by over 75%. We found no measured barrier or rate that is known to be this defect's, so these values are unchecked. Models of films' anneals and transistors' drift that were built on like calculations have missed their tests against measurements."], "members": [{"member": "cell 1, site 138 (Ga2Zn2)", "r²SCAN": 0.9, "HSE06": 0.93, "DD-PBE0": 0.93, "HISS": 0.96, "HSE06, relaxed": 0.92}, {"member": "cell 2, site 115 (Ga2Zn)", "r²SCAN": 0.53, "HSE06": 0.49, "DD-PBE0": 0.48, "HISS": 0.49, "HSE06, relaxed": 0.49}, {"member": "cell 3, site 78 (GaZn2)", "r²SCAN": 0.36, "HSE06": 0.34, "DD-PBE0": 0.32, "HISS": 0.3, "HSE06, relaxed": 0.34}, {"member": "cell 4, site 72 (Ga2Zn)", "r²SCAN": 0.69, "HSE06": 0.75, "DD-PBE0": 0.81, "HISS": 0.96, "HSE06, relaxed": 0.76}, {"member": "cell 6, site 89 (Ga2Zn)", "r²SCAN": 1.86, "HSE06": 1.89, "DD-PBE0": 1.99, "HISS": 2.19, "HSE06, relaxed": 1.89}, {"member": "cell 7, site 116 (Ga2Zn)", "r²SCAN": 1.1, "HSE06": 1.14, "DD-PBE0": 1.17, "HISS": 1.26, "HSE06, relaxed": 1.15}, {"member": "cell 8, site 152 (Ga2Zn)", "r²SCAN": 1.62, "HSE06": 1.67, "DD-PBE0": 1.66, "HISS": 1.67, "HSE06, relaxed": 1.67}], "agreement": {"margin": 0.05, "all methods": {"on_each_member's_sign": {"agree": 7, "disagree": 0}, "on_each_pair's_order": {"agree": 20, "disagree": 0, "too_close_to_tell": 1}}, "HSE06 against r²SCAN": {"on_each_member's_sign": {"agree": 7, "disagree": 0}, "on_each_pair's_order": {"agree": 21, "disagree": 0}, "mean_difference": 0.0214, "mean_absolute_difference_as_percent_of_the_mean_size": 3.8, "mean_absolute_difference_in_changes_between_members_as_percent_of_their_mean_size": 6.3}, "DD-PBE0 against r²SCAN": {"on_each_member's_sign": {"agree": 7, "disagree": 0}, "on_each_pair's_order": {"agree": 21, "disagree": 0}, "mean_difference": 0.0429, "mean_absolute_difference_as_percent_of_the_mean_size": 6.8, "mean_absolute_difference_in_changes_between_members_as_percent_of_their_mean_size": 12.7}, "HISS against r²SCAN": {"on_each_member's_sign": {"agree": 7, "disagree": 0}, "on_each_pair's_order": {"agree": 20, "disagree": 0, "too_close_to_tell": 1}, "mean_difference": 0.11, "mean_absolute_difference_as_percent_of_the_mean_size": 13.7, "mean_absolute_difference_in_changes_between_members_as_percent_of_their_mean_size": 26.8}, "HSE06, relaxed against r²SCAN": {"on_each_member's_sign": {"agree": 7, "disagree": 0}, "on_each_pair's_order": {"agree": 21, "disagree": 0}, "mean_difference": 0.0229, "mean_absolute_difference_as_percent_of_the_mean_size": 4.0, "mean_absolute_difference_in_changes_between_members_as_percent_of_their_mean_size": 7.1}}}, {"quantity": "the barrier of the lowest hop found at charge 0 (from two H on metals to H₂), in eV", "methods_and_checks": ["Plane-wave PAW DFT, in periodic amorphous cells of about 72 metal atoms that a learned potential quenched and r²SCAN relaxed. r²SCAN found the structures, and the hybrids are single points there. DD-PBE0 has 1/ε∞ of exact exchange, and HISS is a double range-separated hybrid. \"HSE06, relaxed\" is no single point, but has each structure converged again in HSE06. At each charge DFT relaxed starting structures about the site, and for a full shell that stayed there a learned potential proposed more. The lowest form at the site was taken, which needn't be the lowest in the cell. Where hops were searched, it then settled, step by step, into any lower minimum that it reaches with its electrons kept, either over less than 0.2 eV or, if that minimum is no hop away, by a way no higher than its lowest hop. Values are for the settled form unless they say otherwise. At charge 0 only forms with both H on metals were searched, and others may lie lower. At +2, which was searched less widely, the pair is H₂, or one H on metal with a hydroxyl near it. A hop moves an O or H by over 1.5 Å to another site, or changes what an H is bonded to. It keeps any trapped electrons at every minimum and saddle on its way, and in r²SCAN has a barrier back of at least 0.15 eV. Its barrier is r²SCAN's highest saddle over the start, with no zero-point energy or correction for images. Where it has several, those within 0.1 eV of that one were tested too, and some lower ones, as where its prefactor is large. Its rate adds the waiting time over any of them that lengthens the wait by a quarter or more in some method. An untested one may still be the slowest. A rate is along that one way, and counts no time in any minimum but the start. A hop's end may fall further. A single hop may be undone, so these aren't the activation energies of diffusion. A hop is a site's lowest of its sort in r²SCAN, even where the defect would sooner ionise. A site has no value where none of that sort was converged, and may have none where its search suggests a lower one, so those that have one needn't be typical. Nor has it one in a method in which the hop is shallow, with a filled level at its start or a counted saddle over the conduction edge or within 0.3 eV of it. Against the RPA at the same structures, 36 barriers of defects with H were on average 12% lower in r²SCAN, and 7 to 8% in HSE06 and DD-PBE0, while HISS's scattered by 12%. For 24 of bare vacancies, the root mean square difference was 5% in HSE06 and DD-PBE0, 10% in r²SCAN and 14% in HISS. Converged again in cells eight times as large, in r²SCAN at the lower cutoff, 61 barriers moved by 0.10 eV (root mean square; 12% of their mean), and most where the defect rearranges the film widely. Nine more had saddles whose filled level lay over r²SCAN's conduction edge or within 0.3 eV of it, and at least four of those ionised. Even with their electrons kept at the defect, the nine fell by 25% on average (17% in HSE06 at those structures), and two by over 75%. We found no measured barrier or rate that is known to be this defect's, so these values are unchecked. Models of films' anneals and transistors' drift that were built on like calculations have missed their tests against measurements."], "members": [{"member": "cell 1, site 138 (Ga2Zn2)", "r²SCAN": 1.39, "HSE06": 1.48, "DD-PBE0": 1.56, "HISS": 1.7, "HSE06, relaxed": 1.48}, {"member": "cell 2, site 115 (Ga2Zn)", "r²SCAN": 1.13, "HSE06": 1.22, "DD-PBE0": 1.33, "HISS": 1.51, "HSE06, relaxed": 1.22}, {"member": "cell 3, site 78 (GaZn2)", "r²SCAN": 0.89, "HSE06": 0.89, "DD-PBE0": 0.9, "HISS": 0.89, "HSE06, relaxed": 0.89}, {"member": "cell 4, site 72 (Ga2Zn)", "r²SCAN": 1.54, "HSE06": 1.66, "DD-PBE0": 1.75, "HISS": 1.87, "HSE06, relaxed": 1.67}, {"member": "cell 6, site 89 (Ga2Zn)", "r²SCAN": 1.71, "HSE06": 1.76, "DD-PBE0": 1.82, "HISS": 1.88, "HSE06, relaxed": 1.76}, {"member": "cell 7, site 116 (Ga2Zn)", "r²SCAN": 1.63, "HSE06": 1.71, "DD-PBE0": 1.79, "HISS": 1.88, "HSE06, relaxed": 1.71}, {"member": "cell 8, site 152 (Ga2Zn)", "r²SCAN": 1.25, "HSE06": 1.35, "DD-PBE0": 1.42, "HISS": 1.54, "HSE06, relaxed": 1.35}], "agreement": {"margin": 0.05, "all methods": {"on_each_member's_sign": {"agree": 7, "disagree": 0}, "on_each_pair's_order": {"agree": 17, "disagree": 0, "too_close_to_tell": 4}}, "HSE06 against r²SCAN": {"on_each_member's_sign": {"agree": 7, "disagree": 0}, "on_each_pair's_order": {"agree": 19, "disagree": 0, "too_close_to_tell": 2}, "mean_difference": 0.0757, "mean_absolute_difference_as_percent_of_the_mean_size": 5.6, "mean_absolute_difference_in_changes_between_members_as_percent_of_their_mean_size": 12.5}, "DD-PBE0 against r²SCAN": {"on_each_member's_sign": {"agree": 7, "disagree": 0}, "on_each_pair's_order": {"agree": 19, "disagree": 0, "too_close_to_tell": 2}, "mean_difference": 0.147, "mean_absolute_difference_as_percent_of_the_mean_size": 10.8, "mean_absolute_difference_in_changes_between_members_as_percent_of_their_mean_size": 21.1}, "HISS against r²SCAN": {"on_each_member's_sign": {"agree": 7, "disagree": 0}, "on_each_pair's_order": {"agree": 17, "disagree": 0, "too_close_to_tell": 4}, "mean_difference": 0.247, "mean_absolute_difference_as_percent_of_the_mean_size": 18.1, "mean_absolute_difference_in_changes_between_members_as_percent_of_their_mean_size": 40.5}, "HSE06, relaxed against r²SCAN": {"on_each_member's_sign": {"agree": 7, "disagree": 0}, "on_each_pair's_order": {"agree": 19, "disagree": 0, "too_close_to_tell": 2}, "mean_difference": 0.0771, "mean_absolute_difference_as_percent_of_the_mean_size": 5.7, "mean_absolute_difference_in_changes_between_members_as_percent_of_their_mean_size": 13.3}}}, {"quantity": "the barrier of the lowest hop found at charge 0 (from two H on metals to one H on metal and a hydroxyl), in eV", "methods_and_checks": ["Plane-wave PAW DFT, in periodic amorphous cells of about 72 metal atoms that a learned potential quenched and r²SCAN relaxed. r²SCAN found the structures, and the hybrids are single points there. DD-PBE0 has 1/ε∞ of exact exchange, and HISS is a double range-separated hybrid. \"HSE06, relaxed\" is no single point, but has each structure converged again in HSE06. At each charge DFT relaxed starting structures about the site, and for a full shell that stayed there a learned potential proposed more. The lowest form at the site was taken, which needn't be the lowest in the cell. Where hops were searched, it then settled, step by step, into any lower minimum that it reaches with its electrons kept, either over less than 0.2 eV or, if that minimum is no hop away, by a way no higher than its lowest hop. Values are for the settled form unless they say otherwise. At charge 0 only forms with both H on metals were searched, and others may lie lower. At +2, which was searched less widely, the pair is H₂, or one H on metal with a hydroxyl near it. A hop moves an O or H by over 1.5 Å to another site, or changes what an H is bonded to. It keeps any trapped electrons at every minimum and saddle on its way, and in r²SCAN has a barrier back of at least 0.15 eV. Its barrier is r²SCAN's highest saddle over the start, with no zero-point energy or correction for images. Where it has several, those within 0.1 eV of that one were tested too, and some lower ones, as where its prefactor is large. Its rate adds the waiting time over any of them that lengthens the wait by a quarter or more in some method. An untested one may still be the slowest. A rate is along that one way, and counts no time in any minimum but the start. A hop's end may fall further. A single hop may be undone, so these aren't the activation energies of diffusion. A hop is a site's lowest of its sort in r²SCAN, even where the defect would sooner ionise. A site has no value where none of that sort was converged, and may have none where its search suggests a lower one, so those that have one needn't be typical. Nor has it one in a method in which the hop is shallow, with a filled level at its start or a counted saddle over the conduction edge or within 0.3 eV of it. Against the RPA at the same structures, 36 barriers of defects with H were on average 12% lower in r²SCAN, and 7 to 8% in HSE06 and DD-PBE0, while HISS's scattered by 12%. For 24 of bare vacancies, the root mean square difference was 5% in HSE06 and DD-PBE0, 10% in r²SCAN and 14% in HISS. Converged again in cells eight times as large, in r²SCAN at the lower cutoff, 61 barriers moved by 0.10 eV (root mean square; 12% of their mean), and most where the defect rearranges the film widely. Nine more had saddles whose filled level lay over r²SCAN's conduction edge or within 0.3 eV of it, and at least four of those ionised. Even with their electrons kept at the defect, the nine fell by 25% on average (17% in HSE06 at those structures), and two by over 75%. We found no measured barrier or rate that is known to be this defect's, so these values are unchecked. Models of films' anneals and transistors' drift that were built on like calculations have missed their tests against measurements."], "members": [{"member": "cell 2, site 115 (Ga2Zn)", "r²SCAN": 1.43, "HSE06": 1.5, "DD-PBE0": 1.56, "HISS": 1.67, "HSE06, relaxed": 1.49}, {"member": "cell 3, site 78 (GaZn2)", "HSE06": 1.2, "DD-PBE0": 1.27, "HISS": 1.35, "HSE06, relaxed": 1.2}, {"member": "cell 4, site 72 (Ga2Zn)", "r²SCAN": 1.55, "HSE06": 1.61, "DD-PBE0": 1.69, "HISS": 1.86, "HSE06, relaxed": 1.6}, {"member": "cell 6, site 89 (Ga2Zn)", "r²SCAN": 1.39, "HSE06": 1.38, "DD-PBE0": 1.39, "HISS": 1.42, "HSE06, relaxed": 1.38}, {"member": "cell 7, site 116 (Ga2Zn)", "r²SCAN": 1.53, "HSE06": 1.57, "DD-PBE0": 1.65, "HISS": 1.79, "HSE06, relaxed": 1.57}, {"member": "cell 8, site 152 (Ga2Zn)", "r²SCAN": 1.38, "HSE06": 1.41, "DD-PBE0": 1.47, "HISS": 1.62, "HSE06, relaxed": 1.41}], "agreement": {"margin": 0.05, "all methods": {"on_each_member's_sign": {"agree": 6, "disagree": 0}, "on_each_pair's_order": {"agree": 11, "disagree": 0, "too_close_to_tell": 4}}, "DD-PBE0 against HSE06": {"on_each_member's_sign": {"agree": 6, "disagree": 0}, "on_each_pair's_order": {"agree": 13, "disagree": 0, "too_close_to_tell": 2}, "mean_difference": 0.06, "mean_absolute_difference_as_percent_of_the_mean_size": 4.2, "mean_absolute_difference_in_changes_between_members_as_percent_of_their_mean_size": 15.5}, "HISS against HSE06": {"on_each_member's_sign": {"agree": 6, "disagree": 0}, "on_each_pair's_order": {"agree": 12, "disagree": 0, "too_close_to_tell": 3}, "mean_difference": 0.173, "mean_absolute_difference_as_percent_of_the_mean_size": 12.0, "mean_absolute_difference_in_changes_between_members_as_percent_of_their_mean_size": 48.0}, "HSE06, relaxed against HSE06": {"on_each_member's_sign": {"agree": 6, "disagree": 0}, "on_each_pair's_order": {"agree": 13, "disagree": 0, "too_close_to_tell": 2}, "mean_difference": -0.00333, "mean_absolute_difference_as_percent_of_the_mean_size": 0.2, "mean_absolute_difference_in_changes_between_members_as_percent_of_their_mean_size": 3.0}, "r²SCAN against HSE06": {"on_each_member's_sign": {"agree": 5, "disagree": 0}, "on_each_pair's_order": {"agree": 6, "disagree": 0, "too_close_to_tell": 4}, "mean_difference": -0.038, "mean_absolute_difference_as_percent_of_the_mean_size": 2.8, "mean_absolute_difference_in_changes_between_members_as_percent_of_their_mean_size": 30.6}}}]}